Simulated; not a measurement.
{"formula": "CuCo2Fe3(PO4)6", "space_group": "P1", "property": "electric field gradients and quadrupole couplings", "method": {"name": "r²SCAN+U (U = 3 eV on Cu, 2.3 eV on Co and 2.5 eV on Fe)", "program": "dft", "known_error": "In our tests on 74 crystals, none a known magnet or with a U, 83 quadrupole couplings lay typically 10% from the measured ones, but small ones can be far off, and in four salts with nearly degenerate d orbitals Fe's Mössbauer splittings were mostly 1.6 to 3 times too large."}, "notes": ["The gradients are for atoms at rest. Vzz is the tensor's principal value of largest size. A coupling is the size of eQVzz/h, for the isotope's tabulated quadrupole moment Q (Stone, IAEA, INDC(NDS)-0833, 2021). A site's number counts its element's sites in the structure's order.", "The gradients are those of the magnetic state, whose order, uneven filling of the orbitals or slight distortion can give a site a gradient or an asymmetry that the structure's symmetry forbids. Where it makes a site's atoms differ, the largest is given. An NQR line leaves out the hyperfine field of that order, which would split it.", "The remaining notes are on the crystal's structure and ground state.", "r²SCAN+U can choose the wrong magnetic order, or give one to a crystal that really has none.", "With a U, an order of the d orbitals can distort a crystal far more than it really does."], "caution": "Some of these results are doubtful; see the notes after them.", "values": {"sites": {"Cu": {"Vzz_1e21_V_per_m2": 1.55, "asymmetry": 0.5, "Vzz_axis": "at 49° to its shortest bond (to O)", "isotope": "63Cu", "quadrupole_coupling_size_MHz": 8.24, "highest_NQR_line_MHz": 4.29}, "Co1": {"Vzz_1e21_V_per_m2": -15.5, "asymmetry": 0.22, "isotope": "59Co", "quadrupole_coupling_size_MHz": 157, "highest_NQR_line_MHz": 33.6}, "Co2": {"Vzz_1e21_V_per_m2": -18.5, "asymmetry": 0.22, "isotope": "59Co", "quadrupole_coupling_size_MHz": 188, "highest_NQR_line_MHz": 40.1}, "Fe1": {"Vzz_1e21_V_per_m2": 2.52, "asymmetry": 0.03}, "Fe2": {"Vzz_1e21_V_per_m2": 1.92, "asymmetry": 0.22}, "Fe3": {"Vzz_1e21_V_per_m2": 1.63, "asymmetry": 0.06}, "P1": {"Vzz_1e21_V_per_m2": 1.84, "asymmetry": 0.47}, "P2": {"Vzz_1e21_V_per_m2": 2.13, "asymmetry": 0.66}, "P3": {"Vzz_1e21_V_per_m2": 1.73, "asymmetry": 0.48}, "P4": {"Vzz_1e21_V_per_m2": 2.09, "asymmetry": 0.52}, "P5": {"Vzz_1e21_V_per_m2": 1.77, "asymmetry": 0.44}, "P6": {"Vzz_1e21_V_per_m2": 2.02, "asymmetry": 0.6}, "O1": {"Vzz_1e21_V_per_m2": 9.87, "asymmetry": 0.04, "isotope": "17O", "quadrupole_coupling_size_MHz": 6.11, "highest_NQR_line_MHz": 1.83}, "O2": {"Vzz_1e21_V_per_m2": 9.24, "asymmetry": 0.99, "isotope": "17O", "quadrupole_coupling_size_MHz": 5.72, "highest_NQR_line_MHz": 1.52}, "O3": {"Vzz_1e21_V_per_m2": -9.05, "asymmetry": 0.94, "isotope": "17O", "quadrupole_coupling_size_MHz": 5.6, "highest_NQR_line_MHz": 1.5}, "O4": {"Vzz_1e21_V_per_m2": 10.1, "asymmetry": 0.11, "isotope": "17O", "quadrupole_coupling_size_MHz": 6.28, "highest_NQR_line_MHz": 1.88}, "O5": {"Vzz_1e21_V_per_m2": 11.5, "asymmetry": 0.34, "isotope": "17O", "quadrupole_coupling_size_MHz": 7.11, "highest_NQR_line_MHz": 2.09}, "O6": {"Vzz_1e21_V_per_m2": 9.2, "asymmetry": 0.73, "isotope": "17O", "quadrupole_coupling_size_MHz": 5.69, "highest_NQR_line_MHz": 1.58}, "O7": {"Vzz_1e21_V_per_m2": -10.3, "asymmetry": 0.78, "isotope": "17O", "quadrupole_coupling_size_MHz": 6.39, "highest_NQR_line_MHz": 1.75}, "O8": {"Vzz_1e21_V_per_m2": 10.1, "asymmetry": 0.08, "isotope": "17O", "quadrupole_coupling_size_MHz": 6.26, "highest_NQR_line_MHz": 1.88}, "O9": {"Vzz_1e21_V_per_m2": 10.2, "asymmetry": 0.15, "isotope": "17O", "quadrupole_coupling_size_MHz": 6.29, "highest_NQR_line_MHz": 1.88}, "O10": {"Vzz_1e21_V_per_m2": 9.1, "asymmetry": 0.73, "isotope": "17O", "quadrupole_coupling_size_MHz": 5.63, "highest_NQR_line_MHz": 1.56}, "O11": {"Vzz_1e21_V_per_m2": 9.44, "asymmetry": 0.57, "isotope": "17O", "quadrupole_coupling_size_MHz": 5.85, "highest_NQR_line_MHz": 1.66}, "O12": {"Vzz_1e21_V_per_m2": 10.2, "asymmetry": 0.12, "isotope": "17O", "quadrupole_coupling_size_MHz": 6.32, "highest_NQR_line_MHz": 1.89}, "O13": {"Vzz_1e21_V_per_m2": 10.1, "asymmetry": 0.1, "isotope": "17O", "quadrupole_coupling_size_MHz": 6.23, "highest_NQR_line_MHz": 1.86}, "O14": {"Vzz_1e21_V_per_m2": 9.35, "asymmetry": 0.88, "isotope": "17O", "quadrupole_coupling_size_MHz": 5.79, "highest_NQR_line_MHz": 1.56}, "O15": {"Vzz_1e21_V_per_m2": 8.77, "asymmetry": 0.83, "isotope": "17O", "quadrupole_coupling_size_MHz": 5.43, "highest_NQR_line_MHz": 1.48}, "O16": {"Vzz_1e21_V_per_m2": 10.3, "asymmetry": 0.09, "isotope": "17O", "quadrupole_coupling_size_MHz": 6.37, "highest_NQR_line_MHz": 1.91}, "O17": {"Vzz_1e21_V_per_m2": 10.1, "asymmetry": 0.17, "isotope": "17O", "quadrupole_coupling_size_MHz": 6.23, "highest_NQR_line_MHz": 1.86}, "O18": {"Vzz_1e21_V_per_m2": 9.19, "asymmetry": 0.68, "isotope": "17O", "quadrupole_coupling_size_MHz": 5.69, "highest_NQR_line_MHz": 1.59}, "O19": {"Vzz_1e21_V_per_m2": -9.26, "asymmetry": 0.96, "isotope": "17O", "quadrupole_coupling_size_MHz": 5.73, "highest_NQR_line_MHz": 1.53}, "O20": {"Vzz_1e21_V_per_m2": 10.7, "asymmetry": 0.31, "isotope": "17O", "quadrupole_coupling_size_MHz": 6.63, "highest_NQR_line_MHz": 1.95}, "O21": {"Vzz_1e21_V_per_m2": 9.93, "asymmetry": 0.14, "isotope": "17O", "quadrupole_coupling_size_MHz": 6.15, "highest_NQR_line_MHz": 1.84}, "O22": {"Vzz_1e21_V_per_m2": -8.97, "asymmetry": 1.0, "isotope": "17O", "quadrupole_coupling_size_MHz": 5.56, "highest_NQR_line_MHz": 1.47}, "O23": {"Vzz_1e21_V_per_m2": 9.3, "asymmetry": 0.64, "isotope": "17O", "quadrupole_coupling_size_MHz": 5.76, "highest_NQR_line_MHz": 1.62}, "O24": {"Vzz_1e21_V_per_m2": 11.1, "asymmetry": 0.34, "isotope": "17O", "quadrupole_coupling_size_MHz": 6.87, "highest_NQR_line_MHz": 2.02}}}, "structure": {"cell": {"a": 8.293, "b": 8.322, "c": 8.325, "alpha": 61.79, "beta": 61.88, "gamma": 61.9}, "sites": [["Cu", "1a", 0, 0, 0], ["Co", "1a", 0.1437, 0.1418, 0.1418], ["Co", "1a", 0.6416, 0.6411, 0.6434], ["Fe", "1a", 0.2875, 0.2854, 0.288], ["Fe", "1a", 0.4964, 0.4955, 0.4975], ["Fe", "1a", 0.7883, 0.7873, 0.7878], ["P", "1a", 0.0944, 0.6898, 0.3911], ["P", "1a", 0.1896, 0.5991, 0.8939], ["P", "1a", 0.3909, 0.0923, 0.6908], ["P", "1a", 0.5998, 0.8909, 0.1905], ["P", "1a", 0.6888, 0.3895, 0.0931], ["P", "1a", 0.8928, 0.1899, 0.5995], ["O", "1a", 0.037, 0.6415, 0.8158], ["O", "1a", 0.0505, 0.1993, 0.3979], ["O", "1a", 0.0822, 0.8927, 0.236], ["O", "1a", 0.142, 0.5334, 0.3174], ["O", "1a", 0.1548, 0.7558, 0.9609], ["O", "1a", 0.1974, 0.3969, 0.0508], ["O", "1a", 0.2346, 0.0816, 0.8924], ["O", "1a", 0.249, 0.6506, 0.4659], ["O", "1a", 0.3189, 0.1341, 0.5346], ["O", "1a", 0.3954, 0.5766, 0.7408], ["O", "1a", 0.3966, 0.0454, 0.2007], ["O", "1a", 0.4634, 0.2493, 0.6484], ["O", "1a", 0.5356, 0.3141, 0.1323], ["O", "1a", 0.5482, 0.8911, 0.7053], ["O", "1a", 0.5804, 0.7363, 0.395], ["O", "1a", 0.6416, 0.4627, 0.2507], ["O", "1a", 0.6481, 0.8133, 0.0365], ["O", "1a", 0.7029, 0.5466, 0.8916], ["O", "1a", 0.7374, 0.3937, 0.5775], ["O", "1a", 0.7551, 0.9599, 0.159], ["O", "1a", 0.8177, 0.0348, 0.6434], ["O", "1a", 0.8923, 0.2358, 0.0822], ["O", "1a", 0.8917, 0.703, 0.5462], ["O", "1a", 0.9582, 0.1586, 0.7565]], "relaxed_in": "r²SCAN+U (U = 3 eV on Cu, 2.3 eV on Co and 2.5 eV on Fe)", "starting_structure": "a calculated one from the Materials Project"}, "ground_state": {"method": "r²SCAN+U", "program": "dft", "energy_above_hull_meV_per_atom": 95, "magnetic_order": "ferrimagnetic", "kind_of_order_is_decided_in_this_method": false}, "notes_on_the_results": {"notes": ["By Löwdin's projections, Cu's d orbitals hold 8.95 electrons, and dxy + dx²−y² − (dxz + dyz)/2 − dz² is −0.01, with z along the axis of Vzz. These counts move charge from anions to cations, so they compare only between sites with like neighbours, and to about 0.03 electron. A positive imbalance makes Vzz more positive, but uneven p orbitals, which aren't counted, often outweigh it.", "At Co1, Co2, Fe1, Fe2, Fe3, P1, P2, P3, P4, P5, P6, O1, O2, O3, O4, O5, O6, O7, O8, O9, O10, O11, O12, O13, O14, O15, O16, O17, O18, O19, O20, O21, O22, O23 and O24, a coarser mesh of k-points may change the gradient by up to a quarter, or by 0.04 × 10²¹ V/m² where it is small.", "Where the asymmetry is near 1, Vzz's sign and axis say little.", "The remaining notes are on the crystal's structure and ground state.", "The crystal's structure is within 0.1 Å of space group R3.", "The crystal's relaxation began in space group R3 with 36 atoms in the primitive cell, and didn't keep that symmetry.", "The electrons with a U may settle in several states, and this is the lowest that a search found in this cell.", "The crystal comes out as a metal with its U, which suits insulators: a U favours moments, and an order of charges or orbitals that would open a gap can be missed."]}, "run_times": {"this_property": ["r²SCAN+U single point with electric field gradients, 2 runs (36 atoms, spin-polarised): 6.0 min (5×5×5 k-mesh) and 19 min (252 k-points) on 16 vCPUs (AMD EPYC).", "r²SCAN+U single point (36 atoms, 6×6×6 k-mesh, spin-polarised): 12 min on 16 vCPUs (AMD EPYC).", "Together these used 9.9 vCPU-hours."]}}